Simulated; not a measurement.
{"series": "GaN with 4 X on cation sites and 4 Hf on cation sites, in a cell of 48 formula units, as a film at -2% strain", "what_changes": "the element X", "about": "These values are gathered from the members' own records, and the series may have further members that aren't given here. A pair of members is compared in the methods that have both. The methods disagree on it if two put it in opposite orders, each by more than any stated margin, and it's otherwise too close to tell if one is within that margin. Signs are counted likewise. A percentage is null where the mean size is within the margin. Agreement between methods doesn't show that they're right.", "quantities": [{"quantity": "the wurtzite phase's gap, in eV", "methods_and_checks": ["DFT, from structures that the learned potential PET-MAD proposed. Each semilocal functional has its own relaxations, and any other method is a single point on those of r²SCAN+rVV10. A film is a bulk cell, strained from its own composition's stress-free wurtzite phase. The gap counts a defect's level. The nearest checks against measurements follow. The HSE06 gap, against AlScN, AlBN, AlYN and ZnMgO films: 12% off on 13 values (mark 10%); the changes are 39% off; 7 of 8 go the right way. This missed our marks."], "members": [{"member": "Mg", "r²SCAN+rVV10": 2.3, "r²SCAN": 2.31, "PBEsol": 1.82, "LDA": 2.03, "HSE06": 3.16}, {"member": "Ca", "r²SCAN+rVV10": 2.15, "r²SCAN": 2.15, "PBEsol": 1.7, "LDA": 1.9, "HSE06": 3.03}, {"member": "Zn", "r²SCAN+rVV10": 2.04, "r²SCAN": 2.05, "PBEsol": 1.59, "LDA": 1.78, "HSE06": 2.93}], "agreement": {"margin": 0.03, "all methods": {"on_each_member's_sign": {"agree": 3, "disagree": 0}, "on_each_pair's_order": {"agree": 3, "disagree": 0}}, "r²SCAN against r²SCAN+rVV10": {"on_each_member's_sign": {"agree": 3, "disagree": 0}, "on_each_pair's_order": {"agree": 3, "disagree": 0}, "mean_difference": 0.00667, "mean_absolute_difference_as_percent_of_the_mean_size": 0.3, "mean_absolute_difference_in_changes_between_members_as_percent_of_their_mean_size": 3.8}, "PBEsol against r²SCAN+rVV10": {"on_each_member's_sign": {"agree": 3, "disagree": 0}, "on_each_pair's_order": {"agree": 3, "disagree": 0}, "mean_difference": -0.46, "mean_absolute_difference_as_percent_of_the_mean_size": 21.3, "mean_absolute_difference_in_changes_between_members_as_percent_of_their_mean_size": 11.5}, "LDA against r²SCAN+rVV10": {"on_each_member's_sign": {"agree": 3, "disagree": 0}, "on_each_pair's_order": {"agree": 3, "disagree": 0}, "mean_difference": -0.26, "mean_absolute_difference_as_percent_of_the_mean_size": 12.0, "mean_absolute_difference_in_changes_between_members_as_percent_of_their_mean_size": 7.7}, "HSE06 against r²SCAN+rVV10": {"on_each_member's_sign": {"agree": 3, "disagree": 0}, "on_each_pair's_order": {"agree": 3, "disagree": 0}, "mean_difference": 0.877, "mean_absolute_difference_as_percent_of_the_mean_size": 40.5, "mean_absolute_difference_in_changes_between_members_as_percent_of_their_mean_size": 11.5}}}, {"quantity": "the barrier to uniform reversal by the layered hexagonal structure, in meV per formula unit", "methods_and_checks": ["DFT, from structures that the learned potential PET-MAD proposed. Each semilocal functional has its own relaxations, and any other method is a single point on those of r²SCAN+rVV10. A film is a bulk cell, strained from its own composition's stress-free wurtzite phase. A barrier is its top over the starting state, so it leaves out the larger climb from any lower structure on the way. Barriers have no measured values. The nearest checks against measurements follow, for r²SCAN+rVV10. The steepest slope of a uniform reversal's energy against its polarisation, in stress-free cells, against alloy films' coercive fields: 4.0 times as large on 9 values (mark 50%). This missed our marks. In clamped AlScN it's 6 times. Films switch by nuclei and moving walls. That slope's relative changes, against those of coercive fields: the changes are 39% off; 12 of 14 go the right way. This met our marks."], "members": [{"member": "Mg", "r²SCAN+rVV10": 551.0, "r²SCAN": 538.4, "PBEsol": 523.8, "LDA": 551.4, "HSE06": 548.1}, {"member": "Ca", "r²SCAN+rVV10": 545.0, "r²SCAN": 531.4, "PBEsol": 514.9, "LDA": 540.5, "HSE06": 542.7}, {"member": "Zn", "r²SCAN+rVV10": 558.0, "r²SCAN": 543.9, "PBEsol": 529.1, "LDA": 559.3, "HSE06": 555.1}], "agreement": {"margin": 2.0, "all methods": {"on_each_member's_sign": {"agree": 3, "disagree": 0}, "on_each_pair's_order": {"agree": 3, "disagree": 0}}, "r²SCAN against r²SCAN+rVV10": {"on_each_member's_sign": {"agree": 3, "disagree": 0}, "on_each_pair's_order": {"agree": 3, "disagree": 0}, "mean_difference": -13.4, "mean_absolute_difference_as_percent_of_the_mean_size": 2.4, "mean_absolute_difference_in_changes_between_members_as_percent_of_their_mean_size": 11.5}, "PBEsol against r²SCAN+rVV10": {"on_each_member's_sign": {"agree": 3, "disagree": 0}, "on_each_pair's_order": {"agree": 3, "disagree": 0}, "mean_difference": -28.7, "mean_absolute_difference_as_percent_of_the_mean_size": 5.2, "mean_absolute_difference_in_changes_between_members_as_percent_of_their_mean_size": 22.3}, "LDA against r²SCAN+rVV10": {"on_each_member's_sign": {"agree": 3, "disagree": 0}, "on_each_pair's_order": {"agree": 3, "disagree": 0}, "mean_difference": -0.933, "mean_absolute_difference_as_percent_of_the_mean_size": 0.4, "mean_absolute_difference_in_changes_between_members_as_percent_of_their_mean_size": 44.6}, "HSE06 against r²SCAN+rVV10": {"on_each_member's_sign": {"agree": 3, "disagree": 0}, "on_each_pair's_order": {"agree": 3, "disagree": 0}, "mean_difference": -2.7, "mean_absolute_difference_as_percent_of_the_mean_size": 0.5, "mean_absolute_difference_in_changes_between_members_as_percent_of_their_mean_size": 4.6}}}, {"quantity": "the barrier on the lowest free path found, in meV per formula unit", "methods_and_checks": ["DFT, from structures that the learned potential PET-MAD proposed. Each semilocal functional has its own relaxations, and any other method is a single point on those of r²SCAN+rVV10. A film is a bulk cell, strained from its own composition's stress-free wurtzite phase. A barrier is its top over the starting state, so it leaves out the larger climb from any lower structure on the way. On a free path the rows of atoms needn't reverse in step, so its barrier depends on the cell's size. The main method is r²SCAN+rVV10. The other methods have only the saddle that is highest in the main one. Barriers have no measured values. The nearest checks against measurements follow, for r²SCAN+rVV10. The steepest slope of a uniform reversal's energy against its polarisation, in stress-free cells, against alloy films' coercive fields: 4.0 times as large on 9 values (mark 50%). This missed our marks. In clamped AlScN it's 6 times. Films switch by nuclei and moving walls. That slope's relative changes, against those of coercive fields: the changes are 39% off; 12 of 14 go the right way. This met our marks."], "members": [{"member": "Mg", "r²SCAN+rVV10": 113.7, "r²SCAN": 107.0, "PBEsol": 105.8, "LDA": 113.5, "HSE06": 104.2}, {"member": "Ca", "r²SCAN+rVV10": 110.2, "r²SCAN": 103.8, "PBEsol": 102.5, "LDA": 109.4, "HSE06": 102.0}, {"member": "Zn", "r²SCAN+rVV10": 116.2, "r²SCAN": 108.7, "PBEsol": 108.8, "LDA": 117.0, "HSE06": 104.9}], "agreement": {"margin": 2.0, "all methods": {"on_each_member's_sign": {"agree": 3, "disagree": 0}, "on_each_pair's_order": {"agree": 2, "disagree": 0, "too_close_to_tell": 1}}, "r²SCAN against r²SCAN+rVV10": {"on_each_member's_sign": {"agree": 3, "disagree": 0}, "on_each_pair's_order": {"agree": 2, "disagree": 0, "too_close_to_tell": 1}, "mean_difference": -6.87, "mean_absolute_difference_as_percent_of_the_mean_size": 6.1, "mean_absolute_difference_in_changes_between_members_as_percent_of_their_mean_size": 18.3}, "PBEsol against r²SCAN+rVV10": {"on_each_member's_sign": {"agree": 3, "disagree": 0}, "on_each_pair's_order": {"agree": 3, "disagree": 0}, "mean_difference": -7.67, "mean_absolute_difference_as_percent_of_the_mean_size": 6.8, "mean_absolute_difference_in_changes_between_members_as_percent_of_their_mean_size": 8.3}, "LDA against r²SCAN+rVV10": {"on_each_member's_sign": {"agree": 3, "disagree": 0}, "on_each_pair's_order": {"agree": 3, "disagree": 0}, "mean_difference": -0.0667, "mean_absolute_difference_as_percent_of_the_mean_size": 0.5, "mean_absolute_difference_in_changes_between_members_as_percent_of_their_mean_size": 26.7}, "HSE06 against r²SCAN+rVV10": {"on_each_member's_sign": {"agree": 3, "disagree": 0}, "on_each_pair's_order": {"agree": 2, "disagree": 0, "too_close_to_tell": 1}, "mean_difference": -9.67, "mean_absolute_difference_as_percent_of_the_mean_size": 8.5, "mean_absolute_difference_in_changes_between_members_as_percent_of_their_mean_size": 51.7}}}, {"quantity": "the polarisation that reverses by the layered hexagonal structure, in μC/cm²", "methods_and_checks": ["DFT, from structures that the learned potential PET-MAD proposed. Each semilocal functional has its own relaxations, and any other method is a single point on those of r²SCAN+rVV10. A film is a bulk cell, strained from its own composition's stress-free wurtzite phase. The nearest checks against measurements follow, for r²SCAN+rVV10. The polarisation, against the remanent one of AlScN, AlBN, AlYN, AlGdN, GaScN and ZnMgO films: 7% off on 15 values (mark 10%); the changes are 37% off; 6 of 6 go the right way. This met our marks."], "members": [{"member": "Mg", "r²SCAN+rVV10": 135.8, "r²SCAN": 135.1, "PBEsol": 135.5, "LDA": 138.3}, {"member": "Ca", "r²SCAN+rVV10": 132.5, "r²SCAN": 131.8, "PBEsol": 132.2, "LDA": 135.0}, {"member": "Zn", "r²SCAN+rVV10": 136.8, "r²SCAN": 136.0, "PBEsol": 136.5, "LDA": 139.5}], "agreement": {"margin": 0.3, "all methods": {"on_each_member's_sign": {"agree": 3, "disagree": 0}, "on_each_pair's_order": {"agree": 3, "disagree": 0}}, "r²SCAN against r²SCAN+rVV10": {"on_each_member's_sign": {"agree": 3, "disagree": 0}, "on_each_pair's_order": {"agree": 3, "disagree": 0}, "mean_difference": -0.733, "mean_absolute_difference_as_percent_of_the_mean_size": 0.5, "mean_absolute_difference_in_changes_between_members_as_percent_of_their_mean_size": 2.3}, "PBEsol against r²SCAN+rVV10": {"on_each_member's_sign": {"agree": 3, "disagree": 0}, "on_each_pair's_order": {"agree": 3, "disagree": 0}, "mean_difference": -0.3, "mean_absolute_difference_as_percent_of_the_mean_size": 0.2, "mean_absolute_difference_in_changes_between_members_as_percent_of_their_mean_size": 0.0}, "LDA against r²SCAN+rVV10": {"on_each_member's_sign": {"agree": 3, "disagree": 0}, "on_each_pair's_order": {"agree": 3, "disagree": 0}, "mean_difference": 2.57, "mean_absolute_difference_as_percent_of_the_mean_size": 1.9, "mean_absolute_difference_in_changes_between_members_as_percent_of_their_mean_size": 4.7}}}]}